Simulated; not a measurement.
{"formula": "CaYSi2", "space_group": "Amm2", "property": "relaxed structure and formation energy", "method": {"name": "r²SCAN", "program": "dft", "known_error": "On alloys and other crystals with few anions or none in our tests, it missed measured formation enthalpies by 0.05 eV per atom and volumes by 1.5% on average. Its competing phases and elements may have used any of our builds. Put on one zero, their energies agreed within 0.13 meV per atom in nine of ten, but about one magnetic run in fifty ended in another state."}, "notes": ["A learned potential took the relaxation's first steps, and DFT finished it. No distortion of lower symmetry was looked for, except any that an order of spins or orbitals brings, so the crystal may be unstable against one.", "The hull is built from a list of measured and predicted phases of these elements, in the same method. Most of those were relaxed by a learned potential and then loosely by DFT, which in a few left the potential's cell as it was.", "In our tests the cohesive energies of 22 transition metals missed by 0.4 eV per atom on average, and a compound carries its elements' errors in proportion.", "The states at the Fermi level are averaged over about 0.1 eV.", "A label such as Si1 counts that element's sites, in the structure's order.", "The formation energy is relative to fcc Ca, hcp Y (ferromagnetic in r²SCAN, unlike the real metal; the moments lower that metal by about 40 meV per Y atom) and diamond Si.", "Our list of phases has no other structure of this formula, so none was compared."], "values": {"formation_energy_eV_per_atom": -0.713, "energy_above_hull_meV_per_atom": 41, "cohesive_energy_eV_per_atom": 4.6, "band_gap_eV": 0.0, "states_at_fermi_level_per_eV_per_atom": 0.55, "unenhanced_sommerfeld_coefficient_mJ_per_K2_per_mol_of_atoms": 1.29, "density_g_per_cm3": 3.42, "volume_Å3_per_atom": 22.49, "magnetic_order": "none", "dimensions_of_bonding": 3, "is_polar": true, "nearest_neighbours_Å": {"Si–Si": 2.46, "Y–Si": 3.0, "Ca–Si": 3.02}, "neighbours": {"Ca": "7 Si (5 at 3.02 and 2 at 3.19 Å) and 6 Y (2 at 3.55 and 4 at 3.74 Å)", "Y": "7 Si (4 at 3.00, 1 at 3.11 and 2 at 3.12 Å) and 6 Ca (2 at 3.55 and 4 at 3.74 Å)", "Si1": "2 Si at 2.46 Å (103° apart), 4 Y at 3.00 Å and 3 Ca (1 at 3.02 and 2 at 3.19 Å)", "Si2": "2 Si at 2.46 Å (103° apart), 4 Ca at 3.02 Å and 3 Y (1 at 3.11 and 2 at 3.12 Å)"}, "shortest_distances_of_other_pairs_Å": {"Ca–Ca": 3.84, "Y–Y": 3.84}, "lowest_mixture_of_other_formulas": [{"formula": "CaSi", "space_group": "Cmcm", "share_of_atoms": 0.5, "formation_energy_eV_per_atom": -0.609, "structure_is_from": "the Materials Project"}, {"formula": "YSi", "space_group": "Cmcm", "share_of_atoms": 0.5, "formation_energy_eV_per_atom": -0.9, "structure_is_from": "the Materials Project"}], "energy_above_that_mixture_meV_per_atom": 41}, "structure": {"cell": {"a": 3.841, "b": 4.392, "c": 10.665}, "sites": [["Ca", "2a", 0, 0, 0], ["Y", "2b", 0.5, 0, 0.2803], ["Si", "2a", 0, 0, 0.7164], ["Si", "2b", 0.5, 0, 0.5721]], "relaxed_in": "r²SCAN", "before_relaxation": {"source": "a calculated one from the Open Quantum Materials Database", "space_group": "Amm2", "cell": {"a": 3.846, "b": 4.388, "c": 10.652}, "sites": [["Ca", "2a", 0, 0, 0], ["Y", "2b", 0.5, 0, 0.281], ["Si", "2a", 0, 0, 0.7163], ["Si", "2b", 0.5, 0, 0.5708]]}}, "notes_on_the_results": {"notes": ["The relaxed crystal is itself among the listed phases, one from OQMD.", "No lower state came from starting with parallel or opposed spins."]}, "run_times": {"relaxation_and_ground_state": ["The learned potential PET-MAD, first guess at the structure, which DFT may not use (4 atoms): 14 s on 4 vCPUs (AMD EPYC).", "r²SCAN single point, 11 runs: from 5 s (4 atoms, 384 k-points, light settings) to 32 s (4 atoms, 420 k-points, spin-polarised, light settings) on 4 vCPUs, summing to 2.7 min.", "r²SCAN relaxation, 2 runs (4 atoms): 18 s (400 k-points, 5 steps) and 58 s (2,304 k-points, 6 steps) on 4 vCPUs (Intel Xeon).", "r²SCAN single point with band energies (4 atoms, 480 k-points, bands at 401 k-points): 20 s on 4 vCPUs (Intel Xeon 6975P-C).", "Together these used 18 vCPU-minutes."]}}